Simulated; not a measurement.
{"formula": "Nb2PtZn3", "space_group": "P6_3/mmc", "property": "optical response and colour of a metal", "method": {"name": "r²SCAN", "program": "dft", "known_error": "In our tests on 21 metals, its reflectance near 633 nm missed the measured one by 4 percentage points in the median, but by 19 to 28 in copper, TiN and AuAl₂, and in an earlier test by 38 in VN."}, "notes": ["The spectrum is that of independent particles, without local fields or spin–orbit coupling. The free electrons' damping isn't calculated, but taken as 0.1 eV. The transitions between bands are smeared by 0.1 eV, and their lifetimes, which would smooth peaks and dips, are left out.", "A reflectance is a flat surface's at normal incidence, and the colour is that of its mirror reflection in daylight. They and ε are means over polarisations. The film is free-standing and has that mean ε, and the sunlight is AM1.5G. The sphere is far smaller than the wavelength, and a value for a range is a mean over photon energy.", "The lowest plasmon is taken as the first energy at which ε₁ rises through zero with an ε₂ under 2, or under 5 if that zero is sharp. The strongest peak of energy loss can lie far higher. Over 8 eV ε₁ often grazes zero, so the plasmon can be many eV wide, and another zero could have counted. Its energy hasn't been tested against measurement."], "structure": {"cell": {"a": 5.03, "c": 8.246}, "sites": [["Nb", "4f", "1/3", "2/3", 0.0662], ["Pt", "2a", 0, 0, 0], ["Zn", "6h", 0.8279, 0.6558, 0.25]], "relaxed_in": "r²SCAN", "starting_structure": "a calculated one from the Alexandria database"}, "values": {"unscreened_plasma_energy_of_free_electrons_eV": 3.28, "least_unscreened_plasma_energy_over_polarisations_eV": 3.09, "polarisation_of_plasmon_and_onset": "along c", "lowest_plasmon_eV": 17.44, "interband_onset_eV": null, "reflectance_percent": {"450 nm": 53, "550 nm": 53, "633 nm": 58, "650 nm": 58}, "permittivity_at_633_nm": {"ε1": -3.0, "ε2": 21}, "interband_ε2": {"0.5 eV": 77, "0.75 eV": 63, "1 eV": 48, "1.25 eV": 42, "1.5 eV": 30, "2 eV": 21, "3 eV": 14, "5 eV": 5.6}, "plasmonic_quality_−ε1/ε2_at_633_nm": 0.14, "colour_CIELAB": {"L*": 78, "a*": 3, "b*": 1, "C*": 3}, "sunlight_absorbed_by_an_opaque_piece_percent": 39, "daylight_through_a_10_nm_film_percent": 23, "width_of_hyperbolic_range_eV": 0.0, "absorption_of_a_small_sphere_in_water_um2_per_um3": {"400 to 700 nm": 15, "700 to 1350 nm": 4.2}, "mean_interband_ε2_from_800_to_2500_nm": 50}, "ground_state": {"method": "r²SCAN", "program": "dft", "energy_above_hull_meV_per_atom": 41, "magnetic_order": "none"}, "notes_on_the_results": {"notes": ["The free electrons' plasma energy is 3.28 eV (3.1 across c and 3.6 along c). The plasmon is given for light polarised along c, where the crystal conducts best. That polarisation's ε₁ first rises through zero at 0.81 eV, but with an ε₂ of 46 that is too damped to count as a plasmon. The lowest zero that is sharp, or has little loss, is the plasmon at 17.44 eV.", "Up to 8 eV, the mean ε₂ of the transitions between bands has a local peak of 9.0 at 6.5 eV. For light polarised along c, the ε₂ of the transitions between bands is already over 1 at 0.3 eV, the lowest energy that is looked at, so no onset is given. A clear window, in which it stays under 1 just above the plasmon, is looked for only where the plasmon lies under 5 eV.", "At 633 nm, depending on the polarisation, it reflects 59% across c and 55% along c, a contrast of 3 points by the unrounded values.", "Between 0.5 and 5 eV, a small sphere of it in water absorbs with its most prominent peak at 4.95 eV, where its cross-section for each volume is 75 μm² per μm³ and ε is −3.4 + 5.7i for the polarisation that absorbs most. The sphere's plasmon needs ε₁ near −3.5 and a small ε₂.", "From 0.81 eV to 1.37 eV, ε₁ is negative for one polarisation and positive for another, and that is the widest of several such stretches. But to count as hyperbolic it has to be larger in size than ε₂ in both, and no such range is 0.05 eV wide. Within that stretch it comes nearest at 1.18 eV, where ε is −12 + 46i across c and 13 + 46i along c."]}, "run_times": {"this_property": ["r²SCAN single point with independent-particle optics (12 atoms, 486 k-points, 170 bands, k·p interpolation between the k-points): 2.1 min on 4 vCPUs (AMD EPYC)."]}}